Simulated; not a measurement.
{"material": "amorphous SiO₂/largely crystalline HfO₂ with an oxide layer of 50% Bi and 50% Rb", "family": "dipole layers between amorphous silica and largely crystalline hafnia", "design": {"dopant": "Rb", "codopant": "Bi", "share": 50}, "added_cations_1e14_per_cm2": {"Bi": 3.63, "Rb": 3.63}, "method": "Learned potentials made this structure. NEP89 quenched the two films, and PET-MAD relaxed them, and then, with every mass set to 25 u, melted the middle of the stack at 5000 K, held it at 3200 K for 4.5 ps, cooled it to 1400 K in 9 ps and then to 100 K, and relaxed it. r²SCAN at 500 eV (PAW, Γ point, dipole correction) then relaxed it for up to 12 steps, towards 0.12 eV/Å. Atoms tagged 0 stayed where the potentials put them, and those tagged 2 moved as one body. The undoped stacks' and crystalline oxides' values were calculated beforehand in the DFT code, with the same PAW files. A threshold shift is the vacuum step of a blank, which is the same stack with a layer of HfO₂, less this stack's.", "check_against_measurements": "This method missed its check: for six elements, differences between mean shifts were 0.32 V off, where 0.25 was allowed and predicting no change gives 0.44. That supports a large change's direction, and not its size. The other quantities are unchecked. No measured shift was compared for Bi. No measured shift was compared for Rb.", "limits": "There is no silicon channel, gate metal or fixed charge, and the layer was put at the interface by hand. The potentials have no explicit long-range electrostatics. PET-MAD's energies favour large dipoles more than r²SCAN's do, so it probably exaggerates differences between layers. The slab's free faces can set its gap. The melt's height is fixed by an assumed volume for each oxide, which the added thickness mostly repeats.", "note": "This is one small glass. Its step scatters from glass to glass by 0.6 to 1.2 V, depending on the layer, so only the mean of many is a prediction. A state's shares are as the DFT code divides it among the atoms, and another division would give other shares.", "zero_of_the_shifts": "The blank only adds HfO₂ to HfO₂, which should shift nothing, yet its vacuum step lies 0.26 ± 0.05 V from that of the stack with no layer, for an unknown cause. So the zero of these shifts is unsure by about that much, and those from the blank were mostly more negative than the measured ones.", "threshold_shift_of_all_cells_V": {"mean": -1.422, "standard_error": 0.084, "cells": 125, "mean_from_the_stack_with_no_layer": -1.171}, "r2SCAN": {"vacuum_step_hafnia_less_silica_eV": -0.481, "slab_gap_eV": 3.399, "highest_filled_state_shares": {"Si": 0.01, "O": 0.8, "Hf": 0.03, "Bi": 0.16, "Rb": 0.0}, "lowest_empty_state_shares": {"Si": 0.03, "O": 0.42, "Hf": 0.03, "Bi": 0.49, "Rb": 0.02}, "threshold_shift_V": -1.451, "largest_force_left_eV_per_angstrom": 0.101, "dopants": {"Bi": {"effective_coordination_number": 3.55, "oxygen_bond_angstrom": 2.187, "share_of_its_oxygens_on_Si": 0.29, "share_of_its_oxygens_on_Hf": 0.64}, "Rb": {"effective_coordination_number": 5.0, "oxygen_bond_angstrom": 2.9, "share_of_its_oxygens_on_Si": 0.47, "share_of_its_oxygens_on_Hf": 0.53}}, "Si_O_Si_bridges": 44, "oxygens_on_one_Si": 8, "O_O_bonds": 0}, "structure_from_the_learned_potentials": {"cell_angstrom": [10.5, 10.5, 30.0], "elements": "Si O O O O Si Si O O O Si O Si O O Si Si O Si Si O O O O O O O Si O O Si O O O O O O O Si O Si Si O O Si O Si O O O O Si O O O O Si O O O Si O O Si O O Si O O Si Si Si O Hf Hf O O O O O O O O Hf O Hf O O O O O Hf O Hf O Hf O O O O O Hf Hf O O Hf Hf O O O O O Hf Hf O O O O Hf Hf O O O O Hf Hf O O O O Hf Hf O O Hf Hf O Hf Hf O O O Hf O Bi Bi Rb Rb Rb Rb O O O O O Bi O O O Bi", "tags": "0000010110110111001010101011001011000011011001010110110111100001101001002212221211111122212121211221211122121112221111221221121112222221122122111111111111111111", "positions_angstrom": [[2.89, 8.423, 6.02], [7.888, 6.806, 6.368], [8.286, 2.009, 7.346], [9.665, 8.575, 5.872], [4.387, 8.602, 5.445], [7.764, 9.847, 17.085], [6.776, 9.222, 8.901], [4.212, 3.387, 10.048], [0.118, 4.595, 12.714], [8.072, 8.752, 8.038], [0.042, 9.863, 12.538], [0.195, 5.885, 10.451], [1.938, 3.24, 7.087], [7.283, 10.392, 9.922], [8.119, 6.77, 13.614], [9.099, 5.786, 10.158], [1.843, 8.073, 8.561], [3.144, 2.26, 6.607], [8.145, 7.718, 12.324], [1.388, 6.0, 6.562], [6.254, 2.114, 10.772], [4.971, 0.527, 5.855], [1.569, 9.149, 12.586], [1.742, 9.541, 5.663], [8.536, 4.522, 11.027], [8.966, 5.626, 8.556], [8.351, 7.054, 10.835], [9.434, 3.631, 12.083], [0.643, 9.047, 8.02], [0.4, 2.81, 6.783], [0.386, 1.362, 10.353], [2.182, 4.626, 6.324], [3.997, 8.032, 11.907], [8.52, 3.078, 13.233], [7.006, 9.18, 5.61], [5.868, 2.868, 6.299], [1.496, 6.551, 8.093], [10.315, 5.756, 6.264], [2.364, 8.039, 11.724], [5.905, 8.193, 9.868], [8.16, 8.385, 6.443], [6.6, 0.606, 11.258], [7.354, 0.616, 12.643], [10.125, 0.452, 6.392], [8.85, 5.644, 6.933], [2.004, 1.729, 10.487], [0.329, 9.528, 6.482], [2.095, 8.201, 10.134], [4.987, 1.571, 8.358], [10.149, 2.538, 11.151], [1.903, 6.597, 12.3], [9.874, 1.693, 7.364], [0.075, 10.452, 11.014], [5.176, 10.274, 11.402], [2.157, 7.042, 5.585], [6.597, 8.282, 12.329], [5.378, 8.662, 11.325], [2.203, 4.278, 11.214], [9.35, 8.762, 12.533], [5.635, 9.435, 7.775], [4.702, 1.822, 6.766], [6.578, 3.609, 8.661], [3.113, 8.473, 7.637], [1.102, 5.358, 11.679], [2.183, 1.499, 17.1], [1.97, 3.516, 8.672], [2.609, 3.198, 10.098], [10.328, 1.296, 8.849], [8.047, 4.34, 6.469], [5.523, 2.66, 9.447], [7.188, 3.207, 7.191], [5.518, 9.542, 6.161], [3.538, 2.093, 22.728], [0.037, 0.622, 24.121], [1.767, 7.209, 19.234], [7.033, 2.092, 22.732], [5.282, 4.58, 24.498], [5.288, 7.021, 24.548], [2.288, 7.289, 17.308], [5.289, 9.829, 24.494], [1.463, 0.556, 20.066], [0.448, 7.372, 15.234], [8.74, 8.57, 20.889], [3.45, 10.161, 20.36], [6.292, 10.039, 16.467], [0.052, 4.564, 20.324], [0.034, 4.62, 22.541], [0.032, 7.344, 22.735], [0.043, 9.871, 22.536], [7.562, 3.81, 18.528], [1.79, 9.826, 24.492], [9.064, 7.007, 15.435], [3.535, 4.621, 22.542], [3.407, 4.662, 20.369], [0.035, 2.095, 22.734], [7.135, 4.666, 20.405], [1.878, 8.63, 20.848], [3.536, 7.341, 22.738], [8.783, 4.58, 24.496], [8.889, 5.804, 20.594], [7.04, 7.34, 22.729], [1.961, 2.218, 18.916], [8.849, 7.192, 19.112], [3.488, 9.372, 18.542], [1.79, 1.768, 24.544], [3.538, 0.622, 24.119], [7.34, 4.552, 16.642], [8.782, 7.024, 24.555], [3.252, 9.69, 15.625], [5.291, 3.91, 20.817], [8.7, 3.312, 20.868], [3.542, 9.866, 22.537], [7.036, 5.874, 24.125], [8.784, 3.21, 23.023], [6.907, 2.982, 15.502], [8.922, 4.998, 15.554], [8.557, 0.77, 17.399], [1.695, 5.813, 20.706], [7.035, 0.624, 24.123], [8.785, 8.46, 23.02], [5.293, 9.178, 20.777], [1.783, 4.576, 24.496], [8.79, 9.833, 24.488], [5.692, 5.668, 16.616], [8.535, 2.009, 19.028], [1.785, 8.457, 23.02], [8.247, 6.604, 17.314], [1.789, 3.316, 20.915], [9.07, 0.582, 20.343], [5.283, 1.773, 24.551], [5.285, 3.212, 23.023], [5.289, 8.458, 23.022], [1.779, 7.019, 24.55], [7.036, 9.87, 22.54], [0.031, 5.872, 24.126], [7.135, 9.973, 20.384], [3.806, 6.471, 19.482], [1.786, 3.21, 23.021], [3.533, 5.872, 24.128], [0.053, 8.503, 18.895], [8.784, 1.773, 24.55], [7.037, 4.618, 22.541], [0.04, 9.776, 20.461], [0.111, 5.981, 18.789], [4.17, 0.441, 17.163], [5.281, 7.191, 18.138], [2.432, 1.329, 13.987], [5.247, 8.083, 14.771], [1.298, 4.787, 16.33], [6.217, 4.489, 13.057], [3.782, 1.405, 19.556], [2.842, 3.989, 18.618], [10.461, 2.985, 18.908], [8.618, 8.946, 16.028], [6.731, 6.443, 19.516], [1.368, 8.947, 16.4], [6.755, 1.174, 19.555], [7.631, 9.037, 18.564], [10.399, 0.449, 13.676], [8.161, 1.44, 14.51]]}, "structure_after_r2SCAN": {"cell_angstrom": [10.5, 10.5, 30.0], "elements": "Si O O O O Si Si O O O Si O Si O O Si Si O Si Si O O O O O O O Si O O Si O O O O O O O Si O Si Si O O Si O Si O O O O Si O O O O Si O O O Si O O Si O O Si O O Si Si Si O Hf Hf O O O O O O O O Hf O Hf O O O O O Hf O Hf O Hf O O O O O Hf Hf O O Hf Hf O O O O O Hf Hf O O O O Hf Hf O O O O Hf Hf O O O O Hf Hf O O Hf Hf O Hf Hf O O O Hf O Bi Bi Rb Rb Rb Rb O O O O O Bi O O O Bi", "tags": "0000010110110111001010101011001011000011011001010110110111100001101001002212221211111122212121211221211122121112221111221221121112222221122122111111111111111111", "positions_angstrom": [[2.89, 8.423, 6.02], [7.888, 6.806, 6.368], [8.286, 2.009, 7.346], [9.665, 8.575, 5.872], [4.387, 8.602, 5.445], [8.043, 9.147, 16.982], [6.776, 9.222, 8.901], [4.224, 3.386, 10.024], [0.128, 4.541, 12.707], [8.072, 8.752, 8.038], [0.127, 9.743, 12.47], [0.252, 5.803, 10.437], [1.938, 3.24, 7.087], [7.28, 10.432, 9.856], [8.246, 6.526, 13.532], [9.154, 5.698, 10.154], [1.843, 8.073, 8.561], [3.144, 2.26, 6.607], [8.23, 7.583, 12.332], [1.388, 6.0, 6.562], [6.229, 2.083, 10.792], [4.971, 0.527, 5.855], [1.641, 9.025, 12.57], [1.742, 9.541, 5.663], [8.618, 4.388, 10.968], [8.966, 5.626, 8.556], [8.399, 6.958, 10.826], [9.507, 3.518, 12.054], [0.643, 9.047, 8.02], [0.4, 2.81, 6.783], [0.467, 1.268, 10.323], [2.182, 4.626, 6.324], [4.076, 7.945, 11.885], [8.579, 2.865, 13.132], [7.006, 9.18, 5.61], [5.868, 2.868, 6.299], [1.496, 6.551, 8.093], [10.315, 5.756, 6.264], [2.449, 7.934, 11.699], [5.975, 8.179, 9.889], [8.16, 8.385, 6.443], [6.636, 0.572, 11.231], [7.465, 0.498, 12.56], [10.125, 0.452, 6.392], [8.85, 5.644, 6.933], [2.091, 1.615, 10.369], [0.329, 9.528, 6.482], [2.143, 8.156, 10.124], [4.987, 1.571, 8.358], [10.31, 2.454, 11.163], [2.007, 6.482, 12.252], [9.874, 1.693, 7.364], [0.159, 10.333, 10.943], [5.249, 10.206, 11.446], [2.157, 7.042, 5.585], [6.684, 8.167, 12.365], [5.471, 8.596, 11.374], [2.213, 4.141, 11.242], [9.431, 8.643, 12.515], [5.635, 9.435, 7.775], [4.702, 1.822, 6.766], [6.578, 3.609, 8.661], [3.113, 8.473, 7.637], [1.144, 5.263, 11.674], [2.443, 0.71, 17.023], [1.97, 3.516, 8.672], [2.63, 3.13, 10.077], [10.328, 1.296, 8.849], [8.047, 4.34, 6.469], [5.534, 2.65, 9.451], [7.188, 3.207, 7.191], [5.518, 9.542, 6.161], [3.876, 1.32, 22.622], [0.375, -0.151, 24.015], [2.1, 6.454, 19.135], [7.371, 1.319, 22.626], [5.621, 3.807, 24.392], [5.626, 6.248, 24.443], [2.562, 6.507, 17.185], [5.627, 9.056, 24.388], [1.814, -0.176, 20.036], [0.699, 6.648, 15.1], [9.089, 7.826, 20.783], [3.773, 9.398, 20.271], [6.542, 9.202, 16.398], [0.376, 3.818, 20.238], [0.372, 3.847, 22.435], [0.37, 6.57, 22.63], [0.381, 9.098, 22.431], [7.863, 3.105, 18.417], [2.128, 9.053, 24.386], [9.303, 6.379, 15.312], [3.873, 3.848, 22.436], [3.743, 3.908, 20.26], [0.374, 1.322, 22.629], [7.462, 3.932, 20.313], [2.209, 7.866, 20.745], [3.874, 6.568, 22.632], [9.122, 3.807, 24.39], [9.221, 5.059, 20.508], [7.378, 6.566, 22.623], [2.272, 1.459, 18.836], [9.19, 6.462, 19.038], [3.73, 8.58, 18.454], [2.128, 0.995, 24.438], [3.876, -0.151, 24.013], [7.542, 3.986, 16.6], [9.12, 6.251, 24.45], [3.491, 8.933, 15.524], [5.623, 3.166, 20.702], [9.026, 2.563, 20.754], [3.88, 9.093, 22.431], [7.374, 5.1, 24.019], [9.122, 2.437, 22.917], [6.952, 2.504, 15.405], [9.041, 4.378, 15.361], [8.743, 0.12, 17.255], [2.027, 5.058, 20.599], [7.373, -0.149, 24.017], [9.123, 7.687, 22.914], [5.636, 8.431, 20.612], [2.121, 3.803, 24.391], [9.128, 9.06, 24.382], [5.94, 5.132, 16.565], [8.837, 1.3, 18.918], [2.123, 7.684, 22.914], [8.567, 5.928, 17.226], [2.13, 2.56, 20.803], [9.432, -0.165, 20.152], [5.622, 1.0, 24.445], [5.623, 2.439, 22.917], [5.627, 7.685, 22.916], [2.118, 6.245, 24.444], [7.374, 9.096, 22.434], [0.369, 5.099, 24.02], [7.485, 9.262, 20.292], [4.132, 5.733, 19.394], [2.124, 2.437, 22.915], [3.871, 5.098, 24.022], [0.398, 7.767, 18.786], [9.122, 1.0, 24.444], [7.375, 3.844, 22.435], [0.384, 9.032, 20.365], [0.427, 5.233, 18.7], [4.431, -0.344, 17.084], [5.611, 6.6, 18.153], [2.69, 0.752, 14.131], [5.393, 7.3, 14.719], [1.437, 4.04, 16.308], [6.268, 4.18, 13.073], [4.12, 0.612, 19.406], [3.191, 3.208, 18.512], [10.788, 2.25, 18.801], [8.975, 8.292, 15.964], [7.068, 5.724, 19.444], [1.635, 8.174, 16.317], [7.084, 0.483, 19.537], [7.968, 8.347, 18.473], [10.53, 0.359, 13.58], [8.362, 1.177, 14.401]]}, "run_times": ["melt and quench of 2 cells with the learned potential PET-MAD, 64 runs (160 atoms): 1,852 to 6,949 s each on 4 vCPUs (AMD EPYC, Intel Xeon).", "r²SCAN relaxation, 125 runs (160 atoms): 99 to 931 s each on 16 vCPUs (AMD EPYC, Intel Xeon).", "HSE06 single point, 3 runs (160 atoms): 389 to 431 s each on 16 vCPUs (AMD EPYC)."]}